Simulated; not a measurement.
{"formula": "Cs2NaVO4", "space_group": "P2_1/m", "property": "lattice thermal conductivity", "of": {"temperature_K": 300}, "method": {"name": "the phonons' Boltzmann equation with three-phonon, four-phonon and isotope scattering, and wave-like tunnelling between branches, on forces from r²SCAN", "program": "The DFT code, phono3py 4.13 and FourPhonon 1.3, with our own scripts for the force constants", "known_error": "In our test of r²SCAN near 300 K on 7 crystals with such strongly damped phonons, it was typically a factor of 1.4 from the measured value, and mostly too low."}, "notes": ["The conductivity is a mean over directions, for the perfect lattice as it is at 0 K, whether or not that survives to this temperature.", "The force constants were fitted to the forces in 86 randomly displaced supercells, with Born charges found by perturbation theory with r²SCAN.", "The strongest bonds set the cubic forces' share, which says little of a loosely held atom.", "The carriers' medians are weighted by the heat that each mode carries, and that of the free path needn't be the product of the other two. These medians follow whichever modes still carry the heat, so more scattering can raise them.", "Branches are counted from the lowest at each wavevector.", "The phonons' mesh has 567 wavevectors, and a listed mode's share of the heat is that of all its equivalent wavevectors together. The modes nearest Γ also stand for the longer waves that the mesh misses, so their shares, and those of the lowest frequencies, depend on the mesh. The four-phonon rates are sampled at random, so the lifetime and share of a mode that is scattered mostly that way can be far off.", "Tunnelling between branches is in the conductivity, and is left out of the shares of the heat and of the medians.", "An element's sites are numbered in the order in which the structure lists them.", "Wavevectors q are in the reciprocal axes of the conventional cell.", "The remaining notes are on the crystal's structure and ground state.", "In a chromate or an alkali metal's vanadate, the gap in r²SCAN can be too wide, as four were by 15 to 23% in our tests."], "caution": "Some of these results are doubtful; see the notes after them.", "structure": {"cell": {"a": 6.054, "b": 6.164, "c": 8.32, "beta": 92.99}, "sites": [["Cs", "2e", 0.1545, 0.25, 0.1829], ["Cs", "2e", 0.6996, 0.25, 0.4883], ["Na", "2e", 0.6291, 0.25, 0.9743], ["V", "2e", 0.2063, 0.25, 0.7594], ["O", "2e", 0.1987, 0.25, 0.5538], ["O", "2e", 0.9403, 0.25, 0.8229], ["O", "4f", 0.3462, 0.0251, 0.8328]], "relaxed_in": "r²SCAN", "starting_structure": "a measured one from the Crystallography Open Database"}, "values": {"conductivity_W_per_m_K": 0.9, "conductivity_by_axis_W_per_m_K": {"a": 0.89, "b": 1.0, "c": 0.8}, "isotopically_pure_conductivity_W_per_m_K": 0.9, "conductivity_in_100_nm_grains_W_per_m_K": 0.76, "conductivity_by_axis_within_one_100_nm_grain_W_per_m_K": {"a": 0.75, "b": 0.87, "c": 0.67}, "frequency_below_which_heat_is_carried_in_100_nm_grains_cm-1": {"50%": 35, "90%": 150}, "percent_of_heat_by_the_lowest_three_branches_in_100_nm_grains": 63, "lattice_thermal_diffusivity_mm2_per_s": 0.51, "isochoric_heat_capacity_MJ_per_m3_K": 1.76, "heat_carriers": {"median_free_path_nm": 13, "median_speed_km_per_s": 1.9, "median_lifetime_ps": 6.8, "percent_of_heat_capacity_that_carries_half_the_heat": 0.64}, "frequency_below_which_heat_is_carried_cm-1": {"50%": 30, "90%": 123}, "percent_of_heat_by_frequency_cm-1": {"0 to 50": 73, "50 to 100": 15, "100 to 150": 4, "150 to 200": 1, "200 to 250": 2, "250 to 300": 0, "300 to 350": 1, "over 350": 4}, "percent_of_heat_by_branch": {"1": 23, "2": 25, "3": 21, "4": 4, "5": 2, "6": 1, "7 to 48": 24}, "modes_that_carry_the_most_heat": [{"branch": 3, "at": "q = (1/9, 0, 0)", "equivalent_wavevectors": 2, "frequency_cm-1": 22, "speed_km_per_s": 3.5, "lifetime_ps": 19, "percent_of_heat": 2.9}, {"branch": 3, "at": "q = (0, 1/9, 0)", "equivalent_wavevectors": 2, "frequency_cm-1": 24, "speed_km_per_s": 3.7, "lifetime_ps": 16, "percent_of_heat": 2.6}, {"branch": 2, "at": "q = (1/9, 0, 0)", "equivalent_wavevectors": 2, "frequency_cm-1": 13, "speed_km_per_s": 2.2, "lifetime_ps": 36, "percent_of_heat": 2.3}, {"branch": 1, "at": "q = (0, 0, 1/7)", "equivalent_wavevectors": 2, "frequency_cm-1": 11, "speed_km_per_s": 1.9, "lifetime_ps": 54, "percent_of_heat": 2.2}, {"branch": 3, "at": "q = (1/9, 1/9, 0)", "equivalent_wavevectors": 4, "frequency_cm-1": 27, "speed_km_per_s": 3.0, "lifetime_ps": 11, "percent_of_heat": 2.2}, {"branch": 3, "at": "q = (0, 1/9, 1/7)", "equivalent_wavevectors": 4, "frequency_cm-1": 30, "speed_km_per_s": 3.4, "lifetime_ps": 8.8, "percent_of_heat": 2.1}, {"branch": 2, "at": "q = (0, 0, 1/7)", "equivalent_wavevectors": 2, "frequency_cm-1": 12, "speed_km_per_s": 2.1, "lifetime_ps": 40, "percent_of_heat": 2.1}, {"branch": 2, "at": "q = (0, 1/9, 0)", "equivalent_wavevectors": 2, "frequency_cm-1": 12, "speed_km_per_s": 2.0, "lifetime_ps": 41, "percent_of_heat": 2.1}], "heat_capacity_weighted_anharmonic_linewidth_percent_of_frequency": 6.0, "that_linewidth_without_four_phonon_scattering_percent": 3.6, "cubic_forces_at_classical_thermal_displacements_percent_of_harmonic": 17, "four_phonon_percent_of_heat_carrying_phonons_scattering": 22, "tunnelling_percent_of_conductivity": 21}, "ground_state": {"method": "r²SCAN", "program": "dft", "energy_above_hull_meV_per_atom": 0, "magnetic_order": "none"}, "notes_on_the_results": {"notes": ["The conductivity would be 32% higher without four-phonon scattering, and unchanged in the relaxation-time approximation.", "Our own correction for the longest sound waves, which phono3py's mesh samples poorly, gives 12% of the conductivity.", "The grains' walls are taken to scatter every phonon. The conductivity in grains includes 0.19 W/(m K) of tunnelling, which was calculated again with the walls' scattering added to the modes' widths. The values by axis within one grain include tunnelling.", "Tunnelling isn't calculated again for the mean values without four-phonon scattering and with one isotope of each element, but is held at 0.19 W/(m K).", "By the fitted force constants, the lowest optical mode at Γ is 41 cm⁻¹, moving the atoms mostly along a, with 85% of its kinetic energy on Cs (74% on Cs1 and 11% on Cs2); and the lowest mode of the waves that double the cell, at q = (0, 1/2, 0), is 30 cm⁻¹, moving the atoms mostly along a, with 75% of its kinetic energy on Cs (56% on Cs1 and 19% on Cs2) and 13% on O. Under 40 cm⁻¹ the fit can be off by tens of cm⁻¹, and can hide a weak instability. A mode can be low because its atoms are heavy, so these shares needn't show which atom is held most loosely.", "At 300 K its phonons are strongly damped. Heat then also shifts their frequencies, which is left out, and can change the value by a third or more.", "A separate calculation of its harmonic spectrum, by frozen waves, found no imaginary mode at its own wavevectors."]}, "run_times": {"this_property": ["Drawing of randomly displaced supercells: 2 s on 4 vCPUs (AMD EPYC).", "r²SCAN single point, 68 runs: from 6 s (80 atoms, 2 k-points) to 23 s (80 atoms, 2×2×2 k-mesh) on 16 vCPUs (AMD EPYC), summing to 14 min.", "r²SCAN single point, 22 runs: from 16 s (48 atoms, 4 k-points) to 23 s (64 atoms, 2 k-points) on 4 vCPUs (AMD EPYC), summing to 7.0 min.", "r²SCAN DFPT permittivity and Born charges with their ground state (16 atoms, 36 k-points, further k-points of its own for the field's response): 17 s on 16 vCPUs (AMD EPYC).", "phono3py and FourPhonon, phonon Boltzmann transport with three-phonon scattering and randomly sampled four-phonon processes, after a fit of force constants to given forces (16 atoms, 567 three-phonon q-points): 6.9 min on 16 vCPUs (AMD EPYC).", "Together these used 6.1 vCPU-hours."]}}